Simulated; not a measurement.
{"formula": "GeS2", "space_group": "I-42d", "property": "point defect", "of": {"defect": "Co on Ge's site"}, "method": {"name": "r²SCAN supercell at one k-point, searched from several starting structures in PBEsol, corrected for its size, and set against HSE06's band edges", "program": "VASP 6.6.1, with our DFT code for the band edges and the permittivity, and pydefect 0.10.1 for the correction", "known_error": "Twenty-nine levels of Ti to Cu, nearly all in tetrahedral semiconductors, were 0.2 eV from measured ones on average, but both in gaps of over 3.5 eV were 0.8 too high; formation energies were 0.5 eV off for Schottky and Frenkel pairs, nearly all in halides, and a like calculation of neutral oxygen vacancies was 0.8 eV off."}, "notes": ["Charges from +3 to −3 were calculated, in a supercell of 48 atoms whose images lie 11.4 Å apart. There, at one mean-value k-point, away from Γ, VASP relaxed 32 defect structures with PBEsol, and then, with r²SCAN, the best at each charge that the defect held. A relaxation stops, often at its first step in the second functional, once it is predicted to gain under 4 meV more in the first or 8 meV in the second, and that gain is counted. One that runs out of steps may have up to 50 meV left. The size correction (after Kumagai and Oba) uses a static permittivity of 7.5 to 9.0 by axis.", "Where Co has a partly filled d or f shell, its levels are less sure, since r²SCAN misplaces such a shell.", "The remaining notes are on the crystal's structure and ground state.", "The measured crystal that matches it was made under high pressure, and may be only metastable at normal pressure.", "A real form can lie above another if it is made at high pressure or temperature. DFT can also misrank two forms, as r²SCAN puts rutile above anatase, and hcp Co above bcc.", "The gap in r²SCAN is typically 20 to 30% too narrow, by our tests."], "caution": "Some of these results are doubtful; see the notes after them.", "structure": {"cell": {"a": 5.676, "c": 9.018}, "sites": [["Ge", "4a", 0, 0, 0], ["S", "8d", 0.2283, 0.25, 0.125]], "relaxed_in": "r²SCAN", "starting_structure": "a measured one from the Crystallography Open Database"}, "values": {"host_band_gap_eV": 3.7, "stable_charges": [1, 0, -1, -2, -3], "transition_levels": [{"charges": "+1/0", "above_valence_band_eV": 0.54, "below_conduction_band_eV": 3.17}, {"charges": "0/-1", "above_valence_band_eV": 1.34, "below_conduction_band_eV": 2.36}, {"charges": "-1/-2", "above_valence_band_eV": 2.42, "below_conduction_band_eV": 1.28}, {"charges": "-2/-3", "above_valence_band_eV": 3.39, "below_conduction_band_eV": 0.31}], "formation_energy_with_fermi_level_at_valence_band_top_eV": {"+2": 1.38, "+1": 1.25, "0": 1.78, "-1": 3.12, "-2": 5.54, "-3": 8.93}, "formation_energy_with_fermi_level_in_mid_gap_eV": 1.27, "growth_for_these_energies": {"favours_the_defect": "most", "chemical_potentials_from_elements_at_0_K_eV": {"Co": -1.02, "Ge": -0.83}, "in_equilibrium_with": ["solid CoS₂ from the Materials Project"]}, "unpaired_electrons": {"+1": 0, "0": 3, "-1": 4, "-2": 3, "-3": 4}, "capture_of_a_carrier": {"charge_before": 0, "captures": "electron", "zero_phonon_line_eV": 2.36, "relaxation_energy_eV": 0.41, "mean_phonon_energy_meV": 40, "huang_rhys_factor": 10.2, "classical_barrier_to_nonradiative_capture_eV": 2.33, "emission_peak_if_radiative_eV": 1.95, "emission_width_at_300_K_eV": 0.37}}, "ground_state": {"method": "r²SCAN", "program": "our DFT code", "energy_above_hull_meV_per_atom": 7, "magnetic_order": "none"}, "notes_on_the_results": {"notes": ["Aligned by the mean electrostatic potential, HSE06's valence-band top lies 0.39 eV below r²SCAN's, and its conduction-band bottom 0.32 eV above r²SCAN's, whose gap is 2.99 eV with the supercell's settings. Unless it is said below, a deep level stays put while those edges move, so its depth changes by that edge's shift.", "At a charge of −1, with four unpaired electrons and 74% of the atoms' spin on one Co, it has 4 S at 2.19 Å, where Ge had 4 S at 2.23 Å. At a charge of −2, with three unpaired electrons and 87% of the atoms' spin on one Co, it has 4 S at 2.23 Å, where Ge had 4 S at 2.23 Å. At a charge of 0, with three unpaired electrons and 72% of the atoms' spin on one Co, it has 4 S at 2.14 Å, where Ge had 4 S at 2.23 Å. At a charge of +1, it has 4 S at 2.07 Å, where Ge had 4 S at 2.23 Å. At a charge of −3, with four unpaired electrons and 70% of the atoms' spin on one Co, it has 4 S at 2.26 Å, where Ge had 4 S at 2.23 Å.", "At a charge of 0 the defect can capture an electron from the conduction-band bottom, which frees 2.36 eV. The atoms then move, by 2.2 amu^½ Å in mass-weighted distance, and give 0.41 eV to phonons, so the emission peaks at 1.95 eV. Of that relaxation, 0.11 eV is the correction for the cell's size, mostly for the ions' polarisation beyond it. The motion and its forces are only those within the cell. By the forces that set off that motion, the phonons' mean energy is 40 meV, and so the Huang–Rhys factor is 10. That makes the band 0.30 eV wide at half its height in the cold, and 0.37 eV at 300 K. The two states' parabolas cross 2.3 eV up, which is the classical barrier to capture without light. Any error in HSE06's gap passes into these energies. Stiff modes rule the phonons' mean energy, so the Huang–Rhys factor is a lower bound. This isn't the light of a transition within Co's own d or f shells, which wasn't calculated. The electron is taken from its band's edge, though by this method it first traps itself in this crystal, by 0.43 eV, which would lower the zero-phonon line by as much. In our tests in GaN, this method's emission peaks were 0.15 to 0.9 eV too low.", "With the Fermi level at the valence-band top, the formation energy is 2.69 eV at a charge of +3. By these runs that charge is never stable, and in a larger cell the defect may not keep it.", "With the Fermi level less than 0.93 eV below the conduction-band bottom its energy is below zero, so it would form until it had pushed the Fermi level back.", "The level (−2/−3) lies inside r²SCAN's own conduction band, and would leave the gap if it moved with that edge to HSE06's. By this method, the last electron at a charge of −3 is bound hardly more deeply, if at all, than one that traps itself in the perfect crystal, which gains 0.43 eV with its self-interaction avoided. So it may belong or pass to the host, and that charge may not be stable. Only the nearest neighbours are listed, so longer bonds may be left out. HSE06 often makes so wide a gap too narrow, by a few tenths of an eV or, in the widest, by over 2 eV, so levels may lie further from one edge or both than is given, and one just inside the true gap may be missed. The edges' error also passes into the formation energies of charged states, and of those with a shallow or localised carrier.", "The remaining notes are on the crystal's structure and ground state.", "Its volume ends 6% larger than in the measured structure from which it began, which is beyond the usual error.", "The crystal lies 7 meV per atom above another structure of this formula, a measured one (COD 2106673) in space group P2_1/c, whose strongest bonds, judged by their lengths, form layers."]}, "run_times": {"this_property": ["Our DFT code, r²SCAN single point (6 atoms, 75 k-points): 5 s on 4 vCPUs (AMD EPYC).", "Our DFT code, HSE06 single point with band energies (6 atoms, 75 k-points, bands at 7 k-points): 40 s on 16 vCPUs (AMD EPYC).", "Our DFT code, r²SCAN single point with band energies (6 atoms, 5×5×5 k-mesh, bands at 4 k-points): 6 s on 4 vCPUs (AMD EPYC).", "Our DFT code, r²SCAN DFPT Γ-point phonons, permittivity and Born charges with their ground state (6 atoms, 75 k-points, further k-points of its own for the field's response): 14 s on 16 vCPUs (AMD EPYC).", "pydefect, finite-size charge corrections, 40 runs: 1 to 3 s each on 4 vCPUs (AMD EPYC), summing to 82 s.", "Its runs, timed or not, include those on the perfect crystal, and any on an element, but not those behind its hull of competing phases."]}}